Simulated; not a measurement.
{"formula": "Ni3Sn4", "space_group": "C2/m", "property": "dilute substitutional solute", "of": {"solute": "Ru"}, "method": {"name": "r²SCAN supercell, relaxed in a fixed cell and corrected for its strain", "program": "dft", "known_error": "In pure non-magnetic metals, plain r²SCAN missed 22 measured heats of solution by 0.13 eV on average and up to 0.5, 32 changes of volume by 0.6 Å³ and up to 3.8, with transition metals' the worst, and 18 bindings with a vacancy by 0.07 eV and up to 0.2, and all three heats at saturation were 0.3 to 0.7 eV too high; no compound was checked."}, "notes": ["One atom of Ru took the place of one of Ni or Sn in a supercell of 56 atoms that repeats every 9.6 Å, and the atoms were relaxed in the fixed cell. Each of four unlike sites was calculated.", "No site between the atoms was calculated. Each relaxation kept its starting symmetry, so a lower form with less would have been missed. Zero-point motion and the entropy of vibrations are left out.", "An element's sites are numbered in the order in which the structure lists them.", "The values leave out spin–orbit coupling.", "The remaining notes are on the crystal's structure and ground state.", "r²SCAN puts grey tin, the reference for Sn, about 0.1 eV per atom too far below white tin, the metal (against the real difference in Mehl et al., arXiv:2010.07168). So a metal's formation energy can be about 0.1 eV too high for each Sn atom, as our fit to measured intermetallics also finds, with a wide scatter. That changes its energy above the hull only where elemental Sn is a competing phase."], "values": {"replaces": "Ni", "site": ["Ni", "4i", 0.2154, 0, 0.3362], "heat_of_solution_from_its_element_eV": -0.09, "chemical_potential_of_the_replaced_atom_for_that_heat_from_its_element_eV": -0.42, "heat_of_solution_at_saturation_eV": 0.46, "change_of_volume_Å3_per_solute_atom": 5.5}, "structure": {"cell": {"a": 12.181, "b": 4.06, "c": 5.2, "beta": 105.09}, "sites": [["Ni", "2a", 0, 0, 0], ["Ni", "4i", 0.2154, 0, 0.3362], ["Sn", "4i", 0.1722, 0, 0.8126], ["Sn", "4i", 0.4274, 0, 0.6864]], "relaxed_in": "r²SCAN", "starting_structure": "a measured one from the Crystallography Open Database"}, "ground_state": {"method": "r²SCAN", "program": "dft", "energy_above_hull_meV_per_atom": 7, "magnetic_order": "none"}, "notes_on_the_results": {"notes": ["Its heat of solution on Ni2 is −0.09 eV, counted from hcp Ru (space group P6_3/mmc), so dissolving it gives off heat. That is for the growth of the host that favours the solute most, with a chemical potential, counted from the element at 0 K, of −0.42 eV for Ni, in equilibrium with elemental Sn. It would be 0.15 eV on Ni1, 1.79 eV on Sn2 and 1.95 eV on Sn1, in the growth that favours each. At saturation the heat on Ni2 is 0.46 eV, with chemical potentials, counted from the elements at 0 K, of −0.55 eV for Ru and −0.42 eV for Ni, in equilibrium with solid NiSn and solid Ru₃Sn₇ from the Materials Project. The higher that is, the less dissolves.", "Relaxing moves the nearest atoms: 7 Sn by 0.02 Å outwards on average; 3 Ni by 0.08 Å outwards on average. By the cell's stress and the host's bulk modulus, each atom of Ru would swell the crystal by 5.5 Å³, or 31% of a mean atom's volume. The Ru has next to no moment."]}, "run_times": {"this_property": ["Choice of a supercell: 3 s on 16 vCPUs (AMD EPYC).", "r²SCAN single point, 11 runs: from 24 s (7 atoms, 1,440 k-points) to 13 min (56 atoms, 180 k-points, spin-polarised) on 16 vCPUs (AMD EPYC), summing to 40 min.", "r²SCAN relaxation in a fixed cell, 10 runs (56 atoms, 18 k-points): from 31 s (4 steps) to 3.0 min (spin-polarised, 4 steps) on 16 vCPUs (AMD EPYC), summing to 14 min.", "Together these used 14 vCPU-hours.", "Its runs, timed or not, include those on the perfect crystal, but not any shared ones behind its elements' energies and its competing phases."]}}